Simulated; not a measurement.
{"material": "amorphous SiO₂/largely crystalline HfO₂ with an oxide layer of 75% Ba and 25% W", "family": "dipole layers between amorphous silica and largely crystalline hafnia", "design": {"dopant": "W", "codopant": "Ba", "share": 75}, "added_cations_1e14_per_cm2": {"Ba": 5.44, "W": 1.81}, "method": "Learned potentials made this structure. NEP89 quenched the two films, and PET-MAD relaxed them, and then, with every mass set to 25 u, melted the middle of the stack at 5000 K, held it at 3200 K for 4.5 ps, cooled it to 1400 K in 9 ps and then to 100 K, and relaxed it. r²SCAN at 500 eV (PAW, Γ point, dipole correction) then relaxed it for up to 12 steps, towards 0.12 eV/Å. Atoms tagged 0 stayed where the potentials put them, and those tagged 2 moved as one body. The undoped stacks' and crystalline oxides' values were calculated beforehand in the DFT code, with the same PAW files. A threshold shift is the vacuum step of a blank, which is the same stack with a layer of HfO₂, less this stack's.", "check_against_measurements": "This method missed its check: for six elements, differences between mean shifts were 0.32 V off, where 0.25 was allowed and predicting no change gives 0.44. That supports a large change's direction, and not its size. The other quantities are unchecked. No measured shift was compared for Ba. No measured shift was compared for W.", "limits": "There is no silicon channel, gate metal or fixed charge, and the layer was put at the interface by hand. The potentials have no explicit long-range electrostatics. PET-MAD's energies favour large dipoles more than r²SCAN's do, so it probably exaggerates differences between layers. The slab's free faces can set its gap. The melt's height is fixed by an assumed volume for each oxide, which the added thickness mostly repeats.", "note": "This is one small glass. Its step scatters from glass to glass by 0.6 to 1.2 V, depending on the layer, so only the mean of many is a prediction. A state's shares are as the DFT code divides it among the atoms, and another division would give other shares.", "zero_of_the_shifts": "The blank only adds HfO₂ to HfO₂, which should shift nothing, yet its vacuum step lies 0.26 ± 0.05 V from that of the stack with no layer, for an unknown cause. So the zero of these shifts is unsure by about that much, and those from the blank were mostly more negative than the measured ones.", "threshold_shift_of_all_cells_V": {"mean": -1.109, "standard_error": 0.077, "cells": 126, "mean_from_the_stack_with_no_layer": -0.844}, "r2SCAN": {"vacuum_step_hafnia_less_silica_eV": -0.403, "slab_gap_eV": 3.818, "highest_filled_state_shares": {"O": 0.96, "Si": 0.0, "Hf": 0.04, "Ba": 0.0, "W": 0.0}, "lowest_empty_state_shares": {"O": 0.43, "Si": 0.0, "Hf": 0.05, "Ba": 0.03, "W": 0.49}, "threshold_shift_V": -0.887, "largest_force_left_eV_per_angstrom": 0.096, "dopants": {"Ba": {"effective_coordination_number": 5.37, "oxygen_bond_angstrom": 2.694, "share_of_its_oxygens_on_Si": 0.35, "share_of_its_oxygens_on_Hf": 0.46}, "W": {"effective_coordination_number": 4.03, "oxygen_bond_angstrom": 1.792, "share_of_its_oxygens_on_Si": 0.0, "share_of_its_oxygens_on_Hf": 0.38}}, "Si_O_Si_bridges": 46, "oxygens_on_one_Si": 4, "O_O_bonds": 0}, "structure_from_the_learned_potentials": {"cell_angstrom": [10.5, 10.5, 30.0], "elements": "O Si O Si O O O Si Si Si Si O O O O O O O Si O O O O O O O O Si Si O O O Si Si Si Si O O O O O Si O Si Si O O Si O O O Si Si Si O O Si O O O O O O O O O O Si Si O O Si O O O Hf Hf O O O O Hf Hf O O Hf O O O Hf Hf O Hf O O O O O O Hf Hf Hf O Hf Hf O O O O O O O O O Hf Hf Hf O O O O Hf Hf O O O Hf O O Hf O Hf Hf O Hf O O O O Hf O O O O Ba O W Ba O O Ba Ba Ba W O O O O O O Ba O O O", "tags": "00011100100010000111001100100010110000110000111000011111110011111011111012211122112222122111112111222211121111111112222122222211112121212212222211111111111111111111", "positions_angstrom": [[5.39, 8.342, 5.825], [2.246, 3.444, 5.909], [2.34, 6.485, 7.893], [2.316, 9.384, 11.361], [9.1, 5.22, 10.719], [5.932, 9.46, 12.569], [1.194, 2.421, 5.192], [0.856, 8.887, 6.408], [7.772, 4.509, 10.083], [4.861, 2.137, 6.524], [2.404, 6.354, 6.264], [0.125, 1.775, 7.517], [9.61, 9.717, 10.424], [1.341, 10.381, 5.97], [5.27, 7.155, 8.141], [6.27, 3.005, 6.536], [5.158, 4.375, 8.384], [3.235, 3.112, 10.023], [2.394, 1.993, 10.89], [5.43, 6.871, 12.56], [3.773, 2.955, 5.617], [7.704, 4.504, 8.42], [8.605, 9.689, 12.825], [3.955, 4.921, 11.754], [3.962, 6.274, 5.896], [1.108, 8.76, 8.005], [2.277, 8.337, 10.122], [6.443, 4.4, 7.388], [5.823, 9.786, 6.439], [7.312, 9.922, 5.85], [7.289, 0.383, 10.061], [1.628, 7.661, 5.669], [5.516, 5.243, 12.187], [6.969, 1.747, 10.816], [0.986, 2.712, 8.497], [5.941, 8.342, 8.996], [6.418, 5.698, 6.396], [5.719, 9.681, 8.068], [2.871, 0.441, 11.218], [0.891, 9.409, 12.184], [4.353, 1.982, 8.075], [0.433, 1.247, 6.013], [5.031, 0.62, 5.966], [8.786, 10.09, 6.403], [9.922, 10.261, 11.952], [5.097, 8.388, 10.36], [3.448, 8.698, 12.363], [1.553, 7.498, 8.907], [9.752, 8.802, 6.14], [9.444, 0.815, 5.551], [1.853, 4.984, 5.574], [2.507, 4.496, 12.408], [0.152, 5.134, 10.213], [5.016, 8.296, 11.961], [10.069, 1.287, 12.253], [2.373, 2.809, 12.308], [7.153, 10.364, 13.168], [5.589, 2.394, 10.321], [0.121, 3.906, 9.144], [8.699, 10.322, 8.018], [7.533, 8.353, 9.353], [6.47, 5.159, 10.8], [6.105, 4.366, 13.357], [0.401, 6.586, 9.547], [1.244, 1.745, 9.785], [2.088, 3.343, 7.508], [1.21, 4.96, 11.436], [8.329, 9.79, 9.469], [4.61, 3.067, 9.217], [8.017, 2.965, 10.611], [6.949, 1.344, 12.396], [5.295, 6.881, 6.539], [4.55, 5.619, 19.042], [7.858, 0.501, 24.804], [7.529, 9.251, 22.991], [2.969, 5.795, 20.567], [0.33, 0.555, 19.427], [9.48, 9.598, 18.919], [10.298, 0.505, 24.753], [5.001, 9.257, 22.795], [4.047, 0.394, 20.684], [0.425, 3.86, 19.526], [1.167, 4.0, 23.28], [2.606, 3.999, 24.806], [5.048, 7.505, 24.753], [9.003, 5.751, 24.38], [8.614, 4.687, 15.623], [7.857, 4.0, 24.808], [2.28, 2.25, 22.992], [8.282, 2.223, 20.773], [5.803, 7.337, 19.278], [6.836, 0.541, 21.167], [5.689, 3.979, 19.516], [4.945, 10.496, 17.697], [2.607, 0.5, 24.806], [8.028, 6.959, 17.007], [6.441, 4.359, 17.363], [9.694, 2.207, 19.203], [7.53, 2.252, 22.993], [3.752, 5.75, 24.381], [3.753, 9.249, 24.38], [6.417, 4.002, 23.281], [2.385, 5.114, 13.869], [8.3, 5.858, 21.01], [8.301, 9.257, 20.643], [2.279, 9.251, 22.991], [9.327, 0.486, 20.972], [9.617, 4.91, 18.174], [5.177, 7.791, 17.407], [2.479, 7.342, 16.745], [4.041, 4.08, 20.93], [6.806, 3.972, 21.202], [3.21, 9.636, 15.462], [1.738, 7.476, 21.171], [3.072, 2.294, 20.769], [1.166, 0.501, 23.28], [9.003, 2.251, 24.381], [10.298, 4.006, 24.75], [10.252, 2.258, 22.796], [1.549, 4.004, 21.219], [7.858, 7.5, 24.805], [1.167, 7.501, 23.278], [9.003, 9.25, 24.38], [2.607, 7.499, 24.804], [10.251, 9.26, 22.794], [10.251, 5.76, 22.794], [2.821, 9.215, 20.824], [6.809, 7.456, 21.197], [9.304, 7.456, 20.537], [3.531, 9.023, 17.259], [2.28, 5.749, 22.991], [5.608, 0.683, 19.426], [6.417, 7.501, 23.28], [1.519, 0.416, 21.148], [6.416, 0.5, 23.279], [4.466, 2.399, 19.196], [7.53, 5.75, 22.994], [10.298, 7.506, 24.751], [4.116, 7.735, 20.284], [3.752, 2.25, 24.382], [5.002, 2.256, 22.797], [5.047, 4.005, 24.753], [5.048, 0.502, 24.752], [5.001, 5.759, 22.796], [0.332, 7.462, 18.276], [1.733, 5.406, 19.085], [8.086, 5.197, 17.203], [1.695, 7.727, 14.361], [6.756, 0.165, 14.664], [6.993, 2.237, 19.214], [4.154, 5.515, 16.282], [8.739, 3.206, 13.472], [4.117, 1.04, 14.261], [0.313, 0.634, 15.669], [2.164, 9.425, 18.931], [0.802, 0.686, 17.38], [6.762, 9.242, 19.274], [1.566, 1.38, 14.68], [9.308, 1.55, 15.53], [7.206, 5.744, 19.293], [7.59, 9.62, 16.759], [9.323, 4.121, 20.784], [1.725, 2.291, 19.31], [10.411, 9.401, 15.363]]}, "structure_after_r2SCAN": {"cell_angstrom": [10.5, 10.5, 30.0], "elements": "O Si O Si O O O Si Si Si Si O O O O O O O Si O O O O O O O O Si Si O O O Si Si Si Si O O O O O Si O Si Si O O Si O O O Si Si Si O O Si O O O O O O O O O O Si Si O O Si O O O Hf Hf O O O O Hf Hf O O Hf O O O Hf Hf O Hf O O O O O O Hf Hf Hf O Hf Hf O O O O O O O O O Hf Hf Hf O O O O Hf Hf O O O Hf O O Hf O Hf Hf O Hf O O O O Hf O O O O Ba O W Ba O O Ba Ba Ba W O O O O O O Ba O O O", "tags": "00011100100010000111001100100010110000110000111000011111110011111011111012211122112222122111112111222211121111111112222122222211112121212212222211111111111111111111", "positions_angstrom": [[5.39, 8.342, 5.825], [2.246, 3.444, 5.909], [2.34, 6.485, 7.893], [2.372, 9.354, 11.345], [9.111, 5.222, 10.706], [6.024, 9.376, 12.642], [1.194, 2.421, 5.192], [0.856, 8.887, 6.408], [7.795, 4.488, 10.086], [4.861, 2.137, 6.524], [2.404, 6.354, 6.264], [0.125, 1.775, 7.517], [9.648, 9.618, 10.385], [1.341, 10.381, 5.97], [5.27, 7.155, 8.141], [6.27, 3.005, 6.536], [5.158, 4.375, 8.384], [3.264, 3.089, 10.035], [2.411, 1.96, 10.881], [5.454, 6.811, 12.552], [3.773, 2.955, 5.617], [7.704, 4.504, 8.42], [8.705, 9.625, 12.803], [3.99, 4.853, 11.782], [3.962, 6.274, 5.896], [1.108, 8.76, 8.005], [2.336, 8.304, 10.105], [6.443, 4.4, 7.388], [5.823, 9.786, 6.439], [7.312, 9.922, 5.85], [7.328, 0.337, 10.059], [1.628, 7.661, 5.669], [5.555, 5.177, 12.187], [7.012, 1.715, 10.79], [0.986, 2.712, 8.497], [5.941, 8.342, 8.996], [6.418, 5.698, 6.396], [5.719, 9.681, 8.068], [2.911, 0.408, 11.168], [0.948, 9.349, 12.149], [4.353, 1.982, 8.075], [0.433, 1.247, 6.013], [5.031, 0.62, 5.966], [8.786, 10.09, 6.403], [9.999, 10.189, 11.894], [5.151, 8.401, 10.382], [3.525, 8.699, 12.348], [1.553, 7.498, 8.907], [9.752, 8.802, 6.14], [9.444, 0.815, 5.551], [1.853, 4.984, 5.574], [2.518, 4.445, 12.396], [0.164, 5.133, 10.213], [5.085, 8.256, 11.977], [10.107, 1.228, 12.134], [2.368, 2.762, 12.302], [7.266, 10.311, 13.15], [5.628, 2.352, 10.291], [0.121, 3.906, 9.144], [8.699, 10.322, 8.018], [7.541, 8.32, 9.312], [6.477, 5.123, 10.783], [6.19, 4.285, 13.32], [0.402, 6.591, 9.547], [1.275, 1.731, 9.76], [2.088, 3.343, 7.508], [1.264, 4.932, 11.385], [8.354, 9.742, 9.455], [4.632, 3.055, 9.222], [8.05, 2.939, 10.596], [6.979, 1.27, 12.358], [5.295, 6.881, 6.539], [5.233, 5.471, 19.156], [8.589, 0.328, 24.795], [8.261, 9.078, 22.982], [3.62, 5.583, 20.582], [1.028, 0.384, 19.403], [10.158, 9.451, 18.906], [11.03, 0.333, 24.744], [5.733, 9.084, 22.786], [4.743, 0.214, 20.693], [1.102, 3.698, 19.488], [1.899, 3.828, 23.271], [3.338, 3.826, 24.797], [5.78, 7.332, 24.744], [9.735, 5.578, 24.371], [9.127, 4.511, 15.622], [8.589, 3.828, 24.799], [3.012, 2.078, 22.983], [8.999, 2.053, 20.768], [6.487, 7.192, 19.272], [7.56, 0.346, 21.152], [6.377, 3.793, 19.558], [5.57, 10.292, 17.748], [3.339, 0.327, 24.797], [8.609, 6.788, 17.03], [7.016, 4.192, 17.406], [10.388, 2.044, 19.204], [8.261, 2.079, 22.984], [4.484, 5.577, 24.372], [4.485, 9.076, 24.37], [7.149, 3.829, 23.272], [2.359, 5.047, 13.849], [8.99, 5.686, 21.003], [9.0, 9.108, 20.614], [3.011, 9.078, 22.982], [10.053, 0.317, 20.968], [10.246, 4.724, 18.131], [5.751, 7.587, 17.408], [3.01, 7.238, 16.782], [4.731, 3.875, 20.954], [7.53, 3.806, 21.206], [3.81, 9.483, 15.496], [2.45, 7.285, 21.154], [3.749, 2.098, 20.749], [1.898, 0.328, 23.271], [9.735, 2.078, 24.372], [11.03, 3.833, 24.741], [10.984, 2.085, 22.787], [2.241, 3.873, 21.18], [8.59, 7.328, 24.796], [1.899, 7.328, 23.269], [9.734, 9.078, 24.371], [3.339, 7.326, 24.795], [10.983, 9.087, 22.785], [10.983, 5.587, 22.785], [3.483, 9.056, 20.813], [7.498, 7.281, 21.175], [9.987, 7.288, 20.527], [4.133, 8.876, 17.287], [3.011, 5.576, 22.982], [6.301, 0.496, 19.444], [7.149, 7.328, 23.271], [2.225, 0.287, 21.139], [7.148, 0.327, 23.27], [5.153, 2.214, 19.201], [8.262, 5.577, 22.985], [11.03, 7.333, 24.742], [4.809, 7.684, 20.207], [4.484, 2.077, 24.373], [5.734, 2.084, 22.788], [5.779, 3.832, 24.744], [5.78, 0.329, 24.743], [5.733, 5.586, 22.787], [0.888, 7.3, 18.255], [2.468, 5.204, 19.003], [8.664, 5.027, 17.23], [2.117, 7.61, 14.434], [6.977, 0.192, 14.649], [7.679, 2.067, 19.232], [4.479, 5.279, 16.68], [8.787, 2.966, 13.589], [4.349, 0.927, 14.17], [0.656, 0.299, 15.719], [2.752, 9.327, 18.93], [1.411, 0.632, 17.299], [7.455, 9.071, 19.234], [1.764, 0.742, 14.424], [9.636, 1.189, 15.572], [7.89, 5.551, 19.284], [7.963, 9.375, 16.61], [10.034, 3.966, 20.77], [2.418, 2.136, 19.27], [10.741, 9.042, 15.678]]}, "run_times": ["melt and quench of 2 cells with the learned potential PET-MAD, 64 runs (164 atoms): 1,806 to 5,911 s each on 4 vCPUs (AMD EPYC, Intel Xeon).", "r²SCAN relaxation, 127 runs (164 atoms): 127 to 850 s each on 16 vCPUs (AMD EPYC, Intel Xeon).", "HSE06 single point, 4 runs (164 atoms): 457 to 719 s each on 16 vCPUs (AMD EPYC)."]}